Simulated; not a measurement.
{"formula": "Ag2PbFeF8", "space_group": "P2/m", "property": "relaxed structure and formation energy", "method": {"name": "r²SCAN+U (U = 2.5 eV on Fe)", "program": "dft", "known_error": "On oxides and halides with a U in our tests, it missed measured formation enthalpies by 0.03 eV per atom and volumes by 1% on average. Its competing phases and elements may have used any of our builds. Put on one zero, their energies agreed within 0.13 meV per atom in nine of ten, but about one magnetic run in fifty ended in another state."}, "notes": ["The values with spin–orbit coupling rest on a further run, with no atom moved and the spins started along c. All the others leave it out. In our tests on four compounds of Pb, formation energies lay 0.12 eV per atom below measured enthalpies on average without the coupling, and 0.03 below with it.", "The hull is built from a list of measured and predicted phases of these elements, in the same method. Most of those were relaxed by a learned potential and then loosely by DFT, which in a few left the potential's cell as it was.", "The energies of the metals with a U, and of O₂, F₂ and Cl₂, each have a shift that is fitted to measured formation enthalpies.", "In our tests on fluorides of Cr and Co, the method favoured the metal's higher valence by about 0.2 eV per metal atom, which bears on the energy above the hull.", "A label such as F1 counts that element's sites, in the structure's order.", "The formation energy is relative to fcc Ag, fcc Pb, Fe's fitted energy and F₂'s fitted energy.", "Our list of phases has no other structure of this formula, so none was compared.", "r²SCAN+U can choose the wrong magnetic order, or give one to a crystal that really has none."], "caution": "Some of these results are doubtful; see the notes after them.", "structure": {"cell": {"a": 4.636, "b": 7.12, "c": 5.342, "beta": 95.79}, "sites": [["Ag", "2i", 0, 0.26, 0], ["Pb", "1g", 0.5, 0, 0.5], ["Fe", "1h", 0.5, 0.5, 0.5], ["F", "2m", 0.0345, 0, 0.2386], ["F", "2n", 0.1394, 0.5, 0.2717], ["F", "4o", 0.3827, 0.2979, 0.7125]], "relaxed_in": "r²SCAN+U (U = 2.5 eV on Fe)", "before_relaxation": {"source": "a calculated one from the Alexandria database", "space_group": "P2/m", "cell": {"a": 4.949, "b": 7.142, "c": 5.459, "beta": 94.66}, "sites": [["Ag", "2i", 0, 0.2605, 0], ["Pb", "1g", 0.5, 0, 0.5], ["Fe", "1h", 0.5, 0.5, 0.5], ["F", "2m", 0.0894, 0, 0.2276], ["F", "2n", 0.1748, 0.5, 0.253], ["F", "4o", 0.3556, 0.2977, 0.6938]]}}, "values": {"formation_energy_eV_per_atom": -2.02, "energy_above_hull_meV_per_atom": 52, "band_gap_eV": 0.3, "gap_is_direct": false, "least_direct_gap_eV": 0.39, "density_g_per_cm3": 5.97, "volume_Å3_per_atom": 14.62, "magnetic_order": "ferrimagnetic", "kind_of_order_is_decided_in_this_method": true, "net_moment_μB_per_formula_unit": 4.0, "formation_energy_with_spin_orbit_eV_per_atom": -1.988, "band_gap_with_spin_orbit_eV": 0.3, "dimensions_of_bonding": 3, "is_polar": false, "nearest_neighbours_Å": {"Fe–F": 1.94, "Ag–F": 2.24, "Pb–F": 2.45}, "neighbours": {"Ag": "6 F (2 at 2.24, 2 at 2.29 and 2 at 2.48 Å)", "Pb": "6 F (2 at 2.45 and 4 at 2.49 Å) [2 more F at 2.96 Å]", "Fe": "6 F (4 at 1.94 and 2 at 1.97 Å) [FeF₆ octahedron, angles 85 to 95°]", "F1": "2 Ag at 2.24 Å and 1 Pb at 2.45 Å", "F2": "1 Fe at 1.97 Å and 2 Ag at 2.29 Å", "F3": "1 Fe at 1.94 Å, 1 Ag at 2.48 Å and 1 Pb at 2.49 Å"}, "shortest_distances_of_other_pairs_Å": {"Ag–Ag": 3.42, "Pb–Fe": 3.56, "Ag–Fe": 3.77, "Ag–Pb": 3.83}, "lowest_mixture_of_other_formulas": [{"formula": "Pb3Fe2F12", "space_group": "P-1", "share_of_atoms": 0.354, "formation_energy_eV_per_atom": -2.625, "structure_is_from": "the Materials Project"}, {"formula": "Ag2FeF5", "space_group": "Immm", "share_of_atoms": 0.333, "formation_energy_eV_per_atom": -1.932, "structure_is_by_analogy": true}, {"formula": "AgF2", "space_group": "Pbca", "share_of_atoms": 0.188, "formation_energy_eV_per_atom": -1.342, "structure_is_from": "the Materials Project"}, {"formula": "AgPbF4", "space_group": "I4/mcm", "share_of_atoms": 0.125, "formation_energy_eV_per_atom": -1.976, "structure_is_from": "Alexandria"}], "energy_above_that_mixture_meV_per_atom": 52}, "notes_on_the_results": {"notes": ["DFT reaches this structure both by itself and after a learned potential has taken the relaxation's first steps. No distortion of lower symmetry was looked for, except any that an order of spins or orbitals brings, so the crystal may be unstable against one.", "Through its 6 F, Ag shares edges with 2 Ag, and corners with 4 Pb and 4 Fe. Through its 6 F, Pb shares edges with 2 Fe, and corners with 8 Ag. Through its 6 F, Fe shares edges with 2 Pb, and corners with 8 Ag.", "Occupations of the d shells' natural orbitals, out of 1 for each spin, with U = 2.5 eV on Fe: Fe, majority 0.99 × 5 and minority 0.21, 0.20, 0.08 × 2, 0.07.", "The electrons with a U may settle in several states, and this is the lowest that a search found in this cell.", "The band gap is indirect, from the zone-boundary point k = (0.5, 0.5, 0) to a point near k = (0.14, 0.5, −0.36). Both edges of the gap belong to the majority spin. The least direct gap within one spin lies at the zone-boundary point k = (0, 0.5, 0). Here k is in the reciprocal axes of the conventional cell.", "Spin–orbit coupling changes the gap by at most a third, and on average narrows the direct gaps by under a third of the least one, so the bands are taken not to be inverted by it.", "The crystal has moments on Ag, which has no U, and in our tests on such compounds the gap in r²SCAN+U was typically a third of HSE06's."]}, "run_times": {"relaxation_and_ground_state": ["The learned potential PET-OMat, first guess at the structure, which DFT may not use (12 atoms): 10 s on 4 vCPUs (Intel Xeon).", "r²SCAN+U single point, 15 runs (12 atoms): from 10 s (36 k-points, spin-polarised, light settings) to 26 s (60 k-points, spin-polarised) on 4 vCPUs (Intel Xeon), summing to 4.8 min.", "r²SCAN+U single point, 9 runs (spin-polarised): from 10 s (24 atoms, 36 k-points, light settings) to 27 s (12 atoms, 256 k-points) on 16 vCPUs (Intel Xeon), summing to 2.4 min.", "r²SCAN+U search for the lowest filling of the orbitals, 3 runs (12 atoms, spin-polarised, light settings): from 18 s (16 k-points) to 40 s (12 k-points) on 4 vCPUs (Intel Xeon), summing to 78 s.", "r²SCAN+U relaxation, 9 runs (spin-polarised): from 13 s (12 atoms, 60 k-points, 2 steps) to 63 s (24 atoms, 72 k-points, 6 steps) on 16 vCPUs (Intel Xeon), summing to 4.4 min.", "r²SCAN+U single point with band energies, 2 runs (12 atoms, 240 k-points, spin-polarised): 7 s (bands at 21 k-points) and 19 s (bands at 226 k-points) on 16 vCPUs.", "r²SCAN+U single point with band energies (12 atoms, 72 k-points, bands at 20 k-points, spin-polarised): 27 s on 4 vCPUs (Intel Xeon).", "r²SCAN+U+SOC single point with band energies, 2 runs (12 atoms, 72 k-points): 13 s (bands at 20 k-points) and 45 s (with a search for the band edges over many further k-points) on 16 vCPUs.", "Together these used 2.6 vCPU-hours."]}}